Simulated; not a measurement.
{"formula": "Tl3HfSb3Se8", "space_group": "R-3m", "property": "electric field gradients and quadrupole couplings", "method": {"name": "r²SCAN+rVV10", "program": "dft", "known_error": "In our tests on 74 crystals, 83 quadrupole couplings of various elements lay typically 10% from the measured ones, and within 25% four times in five, though small ones can be far off."}, "notes": ["The gradients are for atoms at rest. Vzz is the tensor's principal value of largest size. A coupling is the size of eQVzz/h, for the isotope's tabulated quadrupole moment Q (Stone, IAEA, INDC(NDS)-0833, 2021). A site's number counts its element's sites in the structure's order.", "Spin–orbit coupling is left out, which can move the gradients at and beside Tl, Hf and Sb. In our tests it moved some heavy elements' by next to nothing, and Bi's in Bi₂Se₃ by over half.", "We haven't compared a gradient at Tl with measurement, so the known error doesn't cover it.", "The remaining notes are on the crystal's structure and ground state.", "The ground state's two gaps alone don't show whether spin–orbit coupling has inverted the bands.", "With spin–orbit coupling a gap in r²SCAN+rVV10 is usually too narrow, unless the bands are inverted, so it needn't be nearer the real one than the gap without."], "caution": "The crystal's structure or ground state is in some doubt; see the notes after the results.", "values": {"sites": {"Tl": {"Vzz_1e21_V_per_m2": -8.84, "asymmetry": 0.31}, "Hf": {"Vzz_1e21_V_per_m2": 2.42, "asymmetry": 0.0, "isotope": "177Hf", "quadrupole_coupling_size_MHz": 197, "highest_NQR_line_MHz": 42.3}, "Sb": {"Vzz_1e21_V_per_m2": 2.68, "asymmetry": 0.69, "Vzz_axis": "at right angles to c", "isotope": "121Sb", "quadrupole_coupling_size_MHz": 35.2, "highest_NQR_line_MHz": 9.81}, "Se1": {"Vzz_1e21_V_per_m2": 1.54, "asymmetry": 0.0}, "Se2": {"Vzz_1e21_V_per_m2": -16.1, "asymmetry": 0.09}}}, "structure": {"cell": {"a": 8.14, "c": 22.873}, "sites": [["Tl", "9d", 0.5, 0, 0.5], ["Hf", "3a", 0, 0, 0], ["Sb", "9e", 0.5, 0, 0], ["Se", "6c", 0, 0, 0.2618], ["Se", "18h", 0.1581, 0.8419, 0.0672]], "relaxed_in": "r²SCAN+rVV10", "starting_structure": "a calculated one from the Alexandria database"}, "ground_state": {"method": "r²SCAN+rVV10", "program": "dft", "energy_above_hull_meV_per_atom": 14, "magnetic_order": "none"}, "notes_on_the_results": {"notes": ["By Löwdin's projections, Sb's p orbital along the axis of Vzz holds 0.78 electrons, and the two across it 0.81 each on average. These counts move charge from anions to cations, so they compare only between sites with like neighbours, and to about 0.03 electron. In our tests an imbalance of under 0.2 electron followed the gradient poorly.", "The remaining notes are on the crystal's structure and ground state.", "In r²SCAN+rVV10, a gap as narrow as this crystal's is often half the real one, or less."]}, "run_times": {"this_property": ["r²SCAN+rVV10 single point with electric field gradients (15 atoms, 108 k-points): 38 s on 4 vCPUs (Intel Xeon).", "r²SCAN+rVV10 single point (15 atoms, 108 k-points): 45 s on 4 vCPUs (Intel Xeon).", "Together these used 5.5 vCPU-minutes."]}}